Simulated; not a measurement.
{"material": "amorphous Hf₀.₅Si₀.₅O₁.₇₁N₀.₁₉ on GaN", "family": "amorphous insulators on GaN and silicon carbide", "design": {"channel": "GaN", "host": "Hf", "guest": "Si", "share": 0.5, "nitrogen": 0.1}, "what": "one cell of amorphous Hf₀.₅Si₀.₅O₁.₇₁N₀.₁₉", "formula": "Hf19N8O64Si19", "method": "Quenched from the melt with the learned potential PET-MAD, which also gave the vibrations, and relaxed with its cell in r²SCAN (our DFT code). The gap with vibrations is from one snapshot, so its difference from the gap at rest is noisy. A gap is at Γ. It passes over one filled level for every 20 anions, and up to as many empty ones that are spread over fewer than ten atoms. The optical permittivity is from r²SCAN in VASP.", "check_against_measurements": {"summary": "Barriers for holes were compared with 18 photoemission values from three groups, mostly of simple oxides on GaN. A change of insulator within one group's values was 0.63 eV off, against 1.03 eV for predicting no change, but among the metal oxides alone it was hardly better than predicting no change. Barriers for electrons failed the same check (1.6 eV off, no better than no change), and oxynitrides, the interface's own dipole and the other properties are unchecked.", "properties": {"barrier for holes": {"bar": "missed, with an error in a change of 0.63 eV, where 0.5 was allowed and predicting no change gives 1.03", "least_change_taken_as_resolved": "0.65 eV"}}, "failed": {"barrier for electrons": "an error in a change of 1.63 eV, against a bar of 0.50 and 1.60 for predicting no change"}}, "known_limit": "Against 12 measured cases on GaN and SiC, ten of this method's conduction edges were within about 0.8 eV, as often high as low. MgO's was about 3 eV too low, and that of an oxide of Al and Ti 1.5 eV too high. So a change in the barrier for electrons between insulators was no better than predicting none.", "caveats": ["By our own rule, a cell is partly crystallised if its cations' strongest Bragg peak is over half a perfect crystal's. Glassy ones have 0.15 to 0.4 of it, and some lie between.", "The hybrid's gaps of these glasses can miss those of real films by about 2 eV either way. Silica's is 9.9 eV against a measured 8.9 (Afanas'ev and Stesmans, 2000), and MgO's barriers on GaN are 2.3 eV for holes and 0.1 for electrons, against a measured 1.2 and 2.8 (Supardan and colleagues, 2019)."], "quench_ps": 14.1, "partly_crystallised": false, "density_g_cm3": 5.221, "optical_permittivity_zz": 3.108, "gap_ev": {"r2scan": 4.062, "hse06": 5.063, "dielectric_dependent_pbe0": 6.468, "dielectric_dependent_pbe0_with_vibrations": 6.004}, "cations": {"Hf": {"anions_around": 5.842, "median_bond_angstrom": 2.096}, "Si": {"anions_around": 4.0, "median_bond_angstrom": 1.646}}, "largest_force_left_ev_angstrom": 0.023, "structure_from_learned_potential": {"lattice_angstrom": [[11.721, 0.0, 0.0], [0.0, 11.721, 0.0], [0.0, 0.0, 11.721]], "sites_fractional": [["O", 0.9159, 0.899, 0.2883], ["O", 0.7938, 0.4833, 0.0779], ["O", 0.2571, 0.0176, 0.2544], ["O", 0.6685, 0.1123, 0.0721], ["O", 0.1456, 0.8481, 0.3129], ["Hf", 0.3141, 0.8612, 0.3213], ["O", 0.2671, 0.9191, 0.0487], ["O", 0.8156, 0.9233, 0.6956], ["O", 0.8028, 0.5147, 0.565], ["Si", 0.3694, 0.3658, 0.1712], ["N", 0.7724, 0.9613, 0.9143], ["Hf", 0.8971, 0.5803, 0.1608], ["O", 0.5682, 0.6448, 0.1893], ["O", 0.616, 0.959, 0.5024], ["Si", 0.6847, 0.4412, 0.5648], ["O", 0.5197, 0.9328, 0.6983], ["Hf", 0.2972, 0.1167, 0.0837], ["Si", 0.494, 0.5933, 0.0746], ["Hf", 0.0139, 0.7207, 0.6727], ["Si", 0.155, 0.2875, 0.2611], ["Hf", 0.9384, 0.9948, 0.85], ["O", 0.52, 0.1704, 0.751], ["O", 0.5495, 0.3878, 0.8021], ["Hf", 0.5745, 0.1618, 0.2072], ["O", 0.4359, 0.7064, 0.0219], ["O", 0.0124, 0.4372, 0.4555], ["O", 0.5093, 0.7446, 0.3926], ["O", 0.8855, 0.2856, 0.0741], ["O", 0.2696, 0.9825, 0.7173], ["O", 0.4422, 0.8486, 0.2064], ["O", 0.5651, 0.5255, 0.9798], ["Hf", 0.9795, 0.1509, 0.1069], ["O", 0.8241, 0.4982, 0.3077], ["O", 0.4538, 0.3067, 0.5927], ["N", 0.693, 0.3156, 0.2094], ["O", 0.1849, 0.5399, 0.9848], ["Si", 0.1452, 0.9949, 0.6527], ["Si", 0.1288, 0.8805, 0.0349], ["Si", 0.7503, 0.3793, 0.3232], ["O", 0.881, 0.6472, 0.7623], ["O", 0.962, 0.4308, 0.8069], ["O", 0.7402, 0.7953, 0.3676], ["O", 0.8315, 0.3006, 0.4052], ["O", 0.3679, 0.9129, 0.4686], ["O", 0.0338, 0.0422, 0.713], ["Si", 0.8924, 0.5309, 0.8512], ["O", 0.6015, 0.1735, 0.3958], ["Hf", 0.7117, 0.6401, 0.7026], ["O", 0.0678, 0.8968, 0.9068], ["O", 0.8894, 0.7461, 0.551], ["O", 0.6236, 0.9972, 0.2832], ["N", 0.0436, 0.0594, 0.3455], ["O", 0.9714, 0.1201, 0.9441], ["Si", 0.6638, 0.0491, 0.4085], ["Hf", 0.4208, 0.0419, 0.8007], ["N", 0.3978, 0.5109, 0.1505], ["Si", 0.9677, 0.3163, 0.4159], ["Si", 0.6338, 0.4364, 0.8999], ["Hf", 0.2049, 0.5891, 0.1475], ["O", 0.859, 0.1024, 0.2179], ["O", 0.6494, 0.413, 0.4267], ["O", 0.1311, 0.6893, 0.8145], ["Si", 0.8546, 0.7799, 0.2878], ["Si", 0.6683, 0.9945, 0.0053], ["O", 0.424, 0.4767, 0.4143], ["Si", 0.7647, 0.3463, 0.0847], ["O", 0.0175, 0.2192, 0.4996], ["N", 0.8059, 0.0322, 0.4366], ["O", 0.6533, 0.7349, 0.8265], ["Si", 0.1208, 0.9719, 0.2558], ["Hf", 0.608, 0.8155, 0.2432], ["O", 0.1262, 0.8526, 0.6452], ["O", 0.3726, 0.7449, 0.6463], ["Hf", 0.2684, 0.8032, 0.7564], ["O", 0.959, 0.6036, 0.9609], ["O", 0.7429, 0.5121, 0.8423], ["O", 0.622, 0.8834, 0.0844], ["Hf", 0.4396, 0.6042, 0.3137], ["Hf", 0.4357, 0.8773, 0.0297], ["Si", 0.1, 0.6419, 0.9473], ["Hf", 0.667, 0.8941, 0.7864], ["Hf", 0.7799, 0.8803, 0.5332], ["Hf", 0.4872, 0.8347, 0.5546], ["O", 0.1763, 0.0616, 0.537], ["O", 0.6029, 0.5346, 0.6247], ["O", 0.8044, 0.7327, 0.1687], ["O", 0.5507, 0.9805, 0.9164], ["Hf", 0.9313, 0.5793, 0.4643], ["O", 0.9415, 0.68, 0.3249], ["N", 0.1289, 0.7351, 0.0567], ["Si", 0.5445, 0.2945, 0.6976], ["O", 0.2374, 0.3951, 0.2302], ["N", 0.4482, 0.2843, 0.2623], ["O", 0.0642, 0.6156, 0.5666], ["O", 0.2046, 0.2237, 0.3755], ["Hf", 0.4898, 0.3237, 0.4265], ["O", 0.3464, 0.2824, 0.0649], ["O", 0.1469, 0.2058, 0.1482], ["O", 0.6587, 0.7746, 0.6069], ["O", 0.6693, 0.3199, 0.6301], ["Si", 0.1142, 0.1386, 0.4429], ["O", 0.0553, 0.5351, 0.1891], ["O", 0.3229, 0.101, 0.9203], ["Si", 0.9003, 0.0323, 0.3274], ["O", 0.4515, 0.064, 0.1239], ["O", 0.2921, 0.6788, 0.2852], ["O", 0.0195, 0.3042, 0.2852], ["O", 0.6817, 0.3308, 0.9729], ["O", 0.3759, 0.8638, 0.865], ["N", 0.0672, 0.9794, 0.1219]]}, "structure_after_r2scan": {"lattice_angstrom": [[11.585, -0.218, -0.088], [-0.218, 11.745, 0.022], [-0.088, 0.022, 11.835]], "sites_fractional": [["O", 0.9164, 0.8997, 0.2926], ["O", 0.7964, 0.4805, 0.0798], ["O", 0.2625, 0.0153, 0.2542], ["O", 0.6718, 0.1129, 0.0738], ["O", 0.1441, 0.8469, 0.3128], ["Hf", 0.3146, 0.8565, 0.3202], ["O", 0.2654, 0.9197, 0.0482], ["O", 0.8166, 0.9225, 0.6973], ["O", 0.8053, 0.5139, 0.5616], ["Si", 0.3703, 0.364, 0.1671], ["N", 0.7737, 0.9646, 0.9147], ["Hf", 0.8975, 0.5844, 0.1613], ["O", 0.5678, 0.648, 0.1895], ["O", 0.6165, 0.9594, 0.5023], ["Si", 0.6851, 0.4389, 0.5627], ["O", 0.5196, 0.9339, 0.6983], ["Hf", 0.2965, 0.1144, 0.0812], ["Si", 0.4935, 0.5957, 0.0743], ["Hf", 0.0095, 0.724, 0.6728], ["Si", 0.1585, 0.2844, 0.2623], ["Hf", 0.9411, 0.9976, 0.849], ["O", 0.5245, 0.1717, 0.752], ["O", 0.5445, 0.3894, 0.8014], ["Hf", 0.5755, 0.1593, 0.2065], ["O", 0.4341, 0.7069, 0.0233], ["O", 0.0189, 0.4416, 0.4492], ["O", 0.504, 0.7462, 0.3914], ["O", 0.883, 0.2818, 0.072], ["O", 0.2744, 0.982, 0.7178], ["O", 0.4413, 0.8482, 0.2047], ["O", 0.5623, 0.5267, 0.9814], ["Hf", 0.9792, 0.1511, 0.105], ["O", 0.8232, 0.4991, 0.3082], ["O", 0.456, 0.3041, 0.5905], ["N", 0.6949, 0.3129, 0.2098], ["O", 0.1789, 0.5434, 0.9825], ["Si", 0.1495, 0.9969, 0.6532], ["Si", 0.1242, 0.88, 0.0382], ["Si", 0.751, 0.3773, 0.3246], ["O", 0.8757, 0.6483, 0.7608], ["O", 0.955, 0.4349, 0.8079], ["O", 0.739, 0.793, 0.3691], ["O", 0.8345, 0.3012, 0.4055], ["O", 0.3656, 0.9108, 0.4677], ["O", 0.0402, 0.0427, 0.7142], ["Si", 0.8865, 0.5333, 0.8509], ["O", 0.5991, 0.1711, 0.3949], ["Hf", 0.7052, 0.6404, 0.702], ["O", 0.0606, 0.8961, 0.9117], ["O", 0.8881, 0.7483, 0.5496], ["O", 0.6251, 0.9972, 0.2846], ["N", 0.0499, 0.0584, 0.3491], ["O", 0.9799, 0.1213, 0.9438], ["Si", 0.6653, 0.0507, 0.4095], ["Hf", 0.4246, 0.0425, 0.8035], ["N", 0.3973, 0.5104, 0.1485], ["Si", 0.9729, 0.3179, 0.4148], ["Si", 0.6278, 0.437, 0.9031], ["Hf", 0.2045, 0.5841, 0.1444], ["O", 0.8623, 0.0996, 0.2189], ["O", 0.6488, 0.4049, 0.4266], ["O", 0.1272, 0.6945, 0.8163], ["Si", 0.854, 0.7789, 0.2912], ["Si", 0.6714, 0.9963, 0.0059], ["O", 0.4261, 0.4707, 0.4072], ["Si", 0.7639, 0.3436, 0.0851], ["O", 0.024, 0.2224, 0.4984], ["N", 0.8087, 0.0339, 0.4372], ["O", 0.6485, 0.7343, 0.8227], ["Si", 0.1229, 0.9717, 0.2579], ["Hf", 0.6085, 0.8185, 0.2426], ["O", 0.1253, 0.8556, 0.6425], ["O", 0.3707, 0.7441, 0.6466], ["Hf", 0.2685, 0.8025, 0.7541], ["O", 0.953, 0.6077, 0.9595], ["O", 0.7372, 0.5142, 0.8453], ["O", 0.6237, 0.8854, 0.0852], ["Hf", 0.4385, 0.6026, 0.3123], ["Hf", 0.4339, 0.8791, 0.0302], ["Si", 0.0958, 0.6457, 0.9473], ["Hf", 0.6668, 0.8945, 0.7868], ["Hf", 0.7804, 0.8807, 0.534], ["Hf", 0.4854, 0.8359, 0.5542], ["O", 0.1827, 0.0686, 0.5414], ["O", 0.6014, 0.531, 0.6167], ["O", 0.8035, 0.7339, 0.1712], ["O", 0.5524, 0.981, 0.9173], ["Hf", 0.9347, 0.5788, 0.4638], ["O", 0.9427, 0.6822, 0.3268], ["N", 0.1252, 0.7347, 0.059], ["Si", 0.5451, 0.2961, 0.6976], ["O", 0.2391, 0.3939, 0.2271], ["N", 0.4472, 0.2793, 0.2566], ["O", 0.0627, 0.6172, 0.574], ["O", 0.2129, 0.2269, 0.3775], ["Hf", 0.4827, 0.3172, 0.4229], ["O", 0.3445, 0.283, 0.0602], ["O", 0.1489, 0.2022, 0.1518], ["O", 0.6554, 0.7736, 0.6047], ["O", 0.6731, 0.3225, 0.6361], ["Si", 0.1198, 0.1416, 0.4456], ["O", 0.0528, 0.5326, 0.1908], ["O", 0.3256, 0.0983, 0.9198], ["Si", 0.9032, 0.0326, 0.3293], ["O", 0.4516, 0.0618, 0.1191], ["O", 0.2899, 0.6741, 0.2818], ["O", 0.0231, 0.3012, 0.2862], ["O", 0.6739, 0.3317, 0.976], ["O", 0.3746, 0.8619, 0.8662], ["N", 0.0677, 0.9795, 0.1243]]}, "run_times": ["r²SCAN and HSE06 on the channel's crystal in our DFT code (4 atoms): 11 s on 16 vCPUs (Intel Xeon).", "melt, quench and vibrations of the glass with PET-MAD, 6 runs (110 atoms): 925 to 1,493 s each on 4 vCPUs (Intel Xeon).", "r²SCAN relaxation of the glass in our DFT code, 6 runs (110 atoms): 160 to 501 s each on 16 vCPUs (AMD EPYC).", "levels of the glass in our DFT code, once with HSE06 and twice with dielectric-dependent PBE0, 6 runs (110 atoms): 530 to 707 s each on 16 vCPUs (AMD EPYC, Intel Xeon).", "melt and quench of the insulator on the channel with PET-MAD, 10 runs (287 atoms): 1,069 to 3,709 s each on 16 vCPUs (AMD EPYC, Intel Xeon).", "r²SCAN relaxation of the stack in our DFT code, 10 runs (377 atoms): 346 to 1,302 s each on 16 vCPUs (AMD EPYC, Intel Xeon)."]}